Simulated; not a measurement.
{"series": "the Si 2p line of Si that is bonded to two O, one Ge and one Si at an interface, from that of the Si₀.₇₅Ge₀.₂₅ there, by the stack", "what_changes": "the stack, and the atom's own place and strain", "about": "These values are gathered from the members' own records, and the series may have further members that aren't given here. A pair of members is compared in the methods that have both. The methods disagree on it if two put it in opposite orders, each by more than any stated margin, and it's otherwise too close to tell if one is within that margin. Signs are counted likewise. A percentage is null where the mean size is within the margin. Agreement between methods doesn't show that they're right.", "quantities": [{"quantity": "its shift, in eV", "methods_and_checks": ["XPS binding energies by ΔSCF in VASP 6.6.1, with plane waves to 420 eV and PAW potentials, in the screened hybrid HSE06, the meta-GGA r²SCAN and the GGA PBEsol, each self-consistent. A binding energy is the total energy with one core electron taken from one atom, less the ground state's, with the atoms held. The valence electrons relax about the hole. The hole is spherical and has no spin, and the other core electrons are frozen, so there are no multiplets, spin–orbit splittings, satellites or widths. The structures were relaxed beforehand in our DFT code's HSE06. The runs have the one k-point (¼, ¼, ¼). The electron leaves the cell, and the hole's periodic images are removed by this study's own solution of Komsa and Pasquarello's model, with the layers' calculated optical permittivities. That leaves a lone hole at its nearest interface, with the thick layer on each side going on for ever, and with any layer of under 8.5 Å between them as it is. No layer has free carriers. Each binding energy is calculated as a difference from the same line in a gas, and put on an absolute scale by the measured Si 2p at 107.3 eV in SiH₄ (as given in Ozaki, arXiv:1607.05544, 2016). A shift uses no measured value. The valence edge of Si₀.₇₅Ge₀.₂₅ is its bulk's, at the layer's middle in the clean stack, in each functional's own bands, and a crystal's includes spin–orbit coupling. Its distance from this cell's last filled level is our DFT code's, with r²SCAN's for PBEsol. A measurement from the Fermi level is higher by that level's height over the edge. Against measurements, this study's HSE06 values (r²SCAN's at metals) were off on average by 0.32 eV (28.4%) in 55 shifts of atoms at interfaces or defects (with the right sign in 50 of the 51 of 0.3 eV or more), 0.33 eV (12.1%) in 16 shifts between layers (with the right sign in 16 of the 16 of 0.3 eV or more) and 0.42 eV (42% of a typical shift of 1 eV) in 38 lines counted from another element's or from a metal's Fermi level. Our marks are 25% with nine right signs in ten for each of the first two groups, and 0.5 eV for the third. By those, the first misses. Without GeO₂'s values, whose miss led us to change Ge's PAW file, the first group was 0.29 eV (26.6%) off, and the first misses. 49 more measured values have no calculated one. A measured peak's assignment to a bonding is itself often inferred, and some were measured on another shell, as Ga's and Ge's 3d. Of the shifts in the first two groups, Si's 36 were 0.20 eV (10.8%) off. As a test of the frozen core, HSE06's shifts between gas molecules were set against all-electron ΔSCF in PySCF: Si 2p was, on average over 5 shifts, 0.26 eV (12%) too large. Each value is one atom's, in one small model, and atoms of one bonding differ by a few tenths of an eV in a glass. The core is frozen but for the hole."], "members": [{"member": "Si103 in a stack of SiO₂ on relaxed Si₀.₇₅Ge₀.₂₅(001), 1.0 Å into the Si₀.₇₅Ge₀.₂₅ from interface 1", "note": "The alloy's order has two planes of pure Si and two of half Ge in turn, which a trend with depth will follow.", "HSE06": 2.02, "r²SCAN": 2.05, "PBEsol": 1.82}, {"member": "Si105 in a stack of SiO₂ on strained Si₀.₇₅Ge₀.₂₅(001), 0.6 Å into the amorphous SiO₂ from interface 1", "note": "The disorder of so small a cell leaves a built-in field of about 0.5 V/nm in the film, in HSE06, which shifts its levels with depth. The alloy's order has two planes of pure Si and two of half Ge in turn, which a trend with depth will follow. The three planes beside interface 2 have no Ge.", "HSE06": 1.81, "r²SCAN": 1.84, "PBEsol": 1.62}, {"member": "Si90 in a stack of HfO₂/SiO₂ on Si₀.₇₅Ge₀.₂₅(001), 0.6 Å into the Si₀.₇₅Ge₀.₂₅ from interface 1", "HSE06": 1.51, "r²SCAN": 1.56, "PBEsol": 1.36}], "agreement": {"margin": 0.1, "all methods": {"on_each_member's_sign": {"agree": 3, "disagree": 0}, "on_each_pair's_order": {"agree": 3, "disagree": 0}}, "r²SCAN against HSE06": {"on_each_member's_sign": {"agree": 3, "disagree": 0}, "on_each_pair's_order": {"agree": 3, "disagree": 0}, "mean_difference": 0.0367, "mean_absolute_difference_as_percent_of_the_mean_size": 2.1, "mean_absolute_difference_in_changes_between_members_as_percent_of_their_mean_size": 3.9}, "PBEsol against HSE06": {"on_each_member's_sign": {"agree": 3, "disagree": 0}, "on_each_pair's_order": {"agree": 3, "disagree": 0}, "mean_difference": -0.18, "mean_absolute_difference_as_percent_of_the_mean_size": 10.1, "mean_absolute_difference_in_changes_between_members_as_percent_of_their_mean_size": 9.8}}}]}